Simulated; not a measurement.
{"property": "core-level binding energies and their shifts (XPS)", "surface": "β-Si₃N₄(10-10) with 4.5 NH₂ and 4.5 NH per nm²", "species": "AlMe3 (trimethylaluminium), adsorbed whole. Its Al is bonded to 1 N of the surface.", "structure_from": "r²SCAN+rVV10 in our DFT code relaxed it, after a search with a learned potential. It's the lowest structure found in which the adsorbate stays whole, and its reactions, which may lead lower, weren't searched for. In that functional it lies at -1.61 eV from the clean slab and the free adsorbate.", "series": ["Core levels after adsorption of the methylaluminium chlorides on β-Si₃N₄(10-10) with 4.5 NH₂ and 4.5 NH per nm², changing the number of Cl", "Core levels after adsorption of compounds of Al on β-Si₃N₄(10-10) with 4.5 NH₂ and 4.5 NH per nm², changing the ligands", "Core levels after adsorption of the compounds MMe3 on β-Si₃N₄(10-10) with 4.5 NH₂ and 4.5 NH per nm², changing the central atom M", "Core levels after adsorption of AlMe3 on NHx-ended silicon nitride, changing its form and face"], "slab": "The slab was cut from the bulk crystal, with six planes of Si. Its lowest layers are held at the bulk's places, and their cut bonds are capped with H. Its top was annealed with the learned potential PET-MAD-S 1.6, and r²SCAN+rVV10 then chose among several forms. Here its cell has 36 Si, 54 N, 39 H, Al and 3 C in all, on 1.32 nm², which makes 0.76 of the added species per nm².", "definition": "A binding energy is the energy that takes one electron out of that atom's core shell, with the other electrons relaxed and the nuclei held, as in the main line of an X-ray photoelectron spectrum (XPS). It counts from the clean face's vacuum level, with the substrate's own lines held where they are on the clean face, as spectra are aligned in practice. A measured spectrum counts from the sample's Fermi level, and so lies several eV lower, so it's the distances between the lines here, the substrate's included, that compare with one. A shift is this line less the other, so that a positive one is a higher binding energy. Its initial-state part is the change in the depth of the shell's Kohn–Sham level without a hole, and its final-state part is the rest, which is negative where the hole is better screened. Satellites, multiplets and vibrations are left out.", "method": "Plane-wave PAW DFT in VASP 6.6.1, in r²SCAN, HSE06 and PBEsol, all on that one structure, with a cutoff of 450 eV, real-space projectors, Gaussian smearing of 0.05 eV, the Γ point, and the Coulomb kernel cut off across the vacuum. The PAW files are Si_GW, N_GW, H, Al_GW and C. Each energy is the difference of two self-consistent total energies, with and without the hole (ΔSCF). The hole is spherical and has no spin, and the rest of the core is frozen. The runs have no spin. The electron leaves the slab. Our own classical correction turns the thin slab, with a hole in every cell, into a thick solid with one hole. It treats the hole as a charge in a layered dielectric (after Komsa and Pasquarello, Phys. Rev. Lett. 110, 095505, 2013), whose permittivity is the slab's own answer to a field in r²SCAN. With a hole the bands' fillings are held, with few or no empty bands, so VASP's warnings of too few bands and of their order are expected. The energy is minimised until a step gains under 3 meV, or for at most 16 steps (twice, if those still gain over 30), in PBEsol from the ground state's orbitals, and then in each other functional from the last one's. That aims at the state which grows out of the ground state, though where the hole pulls an empty level down, electrons can drift into it. Charges are Bader's, from critic2, and count the hole's own. They're only a rough guide to a shift, since a hole makes its atom's basin swell, and the border between two atoms of one element moves easily. So a species' gain of Bader electrons overstates what the hole draws from the slab, most of all where its atom is bonded to the surface. A bond here is a distance within about 0.4 Å of the sum of two covalent radii.", "scale": "The calculation gives only differences, so each functional is made to match one measured line of each element, which no shift depends on: Al 2p3/2 at 72.7 eV from the Fermi level in aluminium (as given by Preobrajenski et al., 2021), with HSE06 made to match r²SCAN on AlCl3 gas instead; C 1s at 290.84 eV in CH4 gas (as given by Wang and Chong, 2025); N 1s at 405.52 eV in NH3 gas (as given by Jana and Herbert, 2023); Si 2p3/2 at 107.1 eV in SiH4 gas (our estimate from the 107.3 eV that Ozaki et al., 2016 give for Si 2p, which we take for the doublet's centre). ", "known_errors": "Our lab check was on OH, water and small molecules on oxides, half of them on TiO₂. r²SCAN missed 14 measured shifts between two lines of one element in one sample by 0.30 eV on average, or 11% of their mean size (HSE06 by 0.31 eV and PBEsol by 0.29 eV), and by 1.1 at most, and had the right sign in 14 of the 14 of 0.2 eV or more. It missed 4 distances between lines of unlike elements by 0.34 eV on average, or 0.16% (HSE06 by 0.26 eV and PBEsol by 0.53 eV), and by 0.5 at most. That met our own marks. It had no case like this one, with such a species on this sort of substrate, so these values' errors may be larger. The scale of Al is set in a metallic crystal, and carries over to other materials less well. On such scales r²SCAN's binding energies of gases were off from measurements by -0.1 to +0.1 eV for Sn, -1.2 to -0.3 eV for Ti, -1.1 to -0.3 eV for Cr, +0.3 to +0.4 eV for Fe and +0.2 to +0.9 eV for Co (at most 0.3%), and no other element was tested. A distance between such a line and another element's has that error too, and shifts between like compounds should be surer. On the molecules by which we chose the PAW files, r²SCAN's shifts differed on average from those of all-electron PySCF, whose whole core relaxes, by 0.15 eV for Al (6%; 6 molecules; 0.09 eV in the final-state part alone), 0.05 eV for C (1%; 10 molecules; 0.03 eV in the final-state part alone), 0.04 eV for N (1%; 8 molecules; 0.02 eV in the final-state part alone) and 0.18 eV for Si (7%; 6 molecules; 0.11 eV in the final-state part alone). In tests on a few insulators and semiconductors, a line moved by 0.03 eV on average and 0.16 at most with the holes twice as far apart, at the same coverage (21 holes, in PBEsol); by 0.03 eV on average and 0.10 at most with a thicker slab (9 holes, in PBEsol); by 0.01 eV on average and 0.08 at most with a finer k-mesh (15 holes, in PBEsol); by 0.03 eV on average and 0.13 at most with a cutoff of 600 eV and exact projectors (9 holes, in r²SCAN). Between our thin slabs of one compound, the distance of the substrate's own lines from each other varies by up to about 0.4 eV (0.7 in SrTiO₃). No shift of a surface species from a free molecule was checked against measurements, and such a one also has the error of the face's vacuum level. The lines are for this coverage, and include the field of the species in the other cells. In three PBEsol tests outside metals, a quarter of the coverage moved a line by 0.14 to 0.37 eV, or 14 to 27% of the species' change to the vacuum level. A line also depends on its structure: bonds 0.02 Å shorter moved one molecule's Hf 4f by 0.22 eV.", "substrate": {"about": "Its own lines are of a hole on one atom near the clean slab's middle, which is only 4 Å under its outermost atoms, moved by their initial-state shifts to the mean of that element's atoms there.", "binding_energy_eV": {"Si 2p3/2": {"r²SCAN": 105.57, "HSE06": 105.59, "PBEsol": 105.45}, "N 1s": {"r²SCAN": 401.35, "HSE06": 401.4, "PBEsol": 401.47}}, "electronic_permittivity_in_the_slab's_middle_in_r²SCAN": 3.7, "change_of_the_vacuum_level_from_the_clean_face's_in_r²SCAN_eV": 0.65}, "lines": [{"line": "Al 2p3/2", "atom": "Al1", "which_is": "Al in AlMe3, bonded to 3 C, and to N of the surface", "atoms_like_it_with_itself": 1, "bond_lengths_ang": {"C": [1.98, 2.01, 2.01], "surface N": [2.03]}, "height_over_the_clean_face's_outermost_heavy_atom_ang": 1.3, "binding_energy_eV": {"r²SCAN": 76.53, "HSE06": 76.45, "PBEsol": 76.44}, "shifts": [{"from": "free AlMe3's Al bonded to 3 C", "eV": {"r²SCAN": -2.81, "HSE06": -2.85, "PBEsol": -2.87}, "initial-state_part_in_r²SCAN_eV": -1.51, "final-state_part_in_r²SCAN_eV": -1.3}], "in_r²SCAN": {"bader_charge_without_and_with_the_hole_e": [2.31, 2.38], "species'_gain_of_bader_electrons_with_the_hole": 0.19, "correction_for_the_hole's_images_already_included_eV": 2.54}}, {"line": "C 1s", "atom": "C2", "which_is": "C in AlMe3, bonded to 3 H and Al", "atoms_like_it_with_itself": 1, "bond_lengths_ang": {"H": [1.1, 1.1, 1.1], "Al": [1.98]}, "height_over_the_clean_face's_outermost_heavy_atom_ang": 3.0, "binding_energy_eV": {"r²SCAN": 287.3, "HSE06": 287.32, "PBEsol": 287.39}, "shifts": [{"from": "free AlMe3's C bonded to 3 H and Al", "eV": {"r²SCAN": -2.15, "HSE06": -2.16, "PBEsol": -2.16}, "initial-state_part_in_r²SCAN_eV": -1.31, "final-state_part_in_r²SCAN_eV": -0.84}], "in_r²SCAN": {"bader_charge_without_and_with_the_hole_e": [-0.66, -1.33], "species'_gain_of_bader_electrons_with_the_hole": 0.07, "correction_for_the_hole's_images_already_included_eV": 2.77}}, {"line": "C 1s", "atom": "C3", "which_is": "C in AlMe3, bonded to 3 H and Al", "atoms_like_it_with_itself": 2, "bond_lengths_ang": {"H": [1.1, 1.1, 1.1], "Al": [2.01]}, "height_over_the_clean_face's_outermost_heavy_atom_ang": 1.0, "binding_energy_eV": {"r²SCAN": 287.43, "HSE06": 287.45, "PBEsol": 287.51}, "shifts": [{"from": "free AlMe3's C bonded to 3 H and Al", "eV": {"r²SCAN": -2.02, "HSE06": -2.03, "PBEsol": -2.04}, "initial-state_part_in_r²SCAN_eV": -0.86, "final-state_part_in_r²SCAN_eV": -1.16}], "in_r²SCAN": {"bader_charge_without_and_with_the_hole_e": [-0.63, -1.33], "species'_gain_of_bader_electrons_with_the_hole": 0.08, "correction_for_the_hole's_images_already_included_eV": 2.48}}, {"line": "N 1s", "atom": "N4", "which_is": "surface N bonded to 2 H and Si, and to Al of the species", "atoms_like_it_with_itself": 1, "bond_lengths_ang": {"H": [1.03, 1.03], "Si": [1.78], "species Al": [2.03]}, "hydrogen_bonds": ["donated to N, 1.98 Å from the H", "donated to N, 1.97 Å from the H"], "height_over_the_clean_face's_outermost_heavy_atom_ang": 0.1, "binding_energy_eV": {"r²SCAN": 402.79, "HSE06": 402.83, "PBEsol": 402.77}, "shifts": [{"from": "the substrate's own line", "eV": {"r²SCAN": 1.44, "HSE06": 1.43, "PBEsol": 1.3}, "initial-state_part_in_r²SCAN_eV": 0.78, "final-state_part_in_r²SCAN_eV": 0.66}], "in_r²SCAN": {"bader_charge_without_and_with_the_hole_e": [-1.8, -1.55], "correction_for_the_hole's_images_already_included_eV": 2.34}}], "agreement_of_the_functionals": {"shifts_whose_sign_they_agree_on": 4, "shifts_whose_sign_they_disagree_on": 0, "their_mean_span": "0.06 eV, or 3% of the shifts' mean size"}, "clean_face's_top_atoms'_binding_energies_in_r²SCAN_eV": ["N bonded to 2 H and Si, 0.0 Å deep: 402.44", "N bonded to H and 2 Si, 2.2 Å deep: 401.51", "N bonded to 3 Si, 2.4 Å deep: 401.51"], "structure": {"about": "In Å, with z along the outward normal. The atoms with lines are numbered, and the rest of the species and the slab's nearest atoms follow.", "cell_ang": [[11.558, 0.0, 0.0], [-1.572, 11.451, 0.0], [0.0, 0.0, 23.0]], "atoms": ["Al1 0.00 0.00 0.00", "C2 -0.69 -0.67 1.73", "C3 1.94 -0.41 -0.28", "N4 -1.09 -1.18 -1.24", "H -0.21 -0.17 2.58", "H -0.51 -1.74 1.87", "H -1.77 -0.51 1.85", "C -0.48 1.93 -0.31", "H 0.43 2.54 -0.41", "H -1.00 2.31 0.58", "H -1.11 2.16 -1.17", "H 2.33 -1.01 0.55", "H 2.20 -0.94 -1.20", "H 2.55 0.51 -0.27", "H -2.06 -1.03 -0.93", "H -0.77 -2.12 -0.96", "Si -1.08 -1.14 -3.02", "H 2.39 0.39 -2.59", "H 0.33 2.19 -2.63", "H -2.78 1.00 -0.73", "H 1.37 -2.85 -0.65", "H -1.70 3.96 -2.70", "N 0.14 2.51 -3.57", "N 0.55 -1.51 -3.46", "H 4.56 -1.50 -2.58", "N 0.76 -3.31 -1.32", "N -3.37 0.41 -1.30", "N -1.66 0.41 -3.47", "N 2.33 0.61 -3.57", "N -2.15 -2.34 -3.67", "Si 1.07 -3.10 -3.01", "Si -3.30 0.72 -3.00", "H 2.26 -5.74 -0.98", "N 4.52 -1.31 -3.57", "H 4.56 -6.83 -0.87", "H 6.68 -8.89 -0.89", "N 2.72 -3.41 -3.44", "N -2.05 4.41 -3.54"]}, "run_times": ["the ground state of a slab in VASP, in PBEsol and then r²SCAN and then HSE06, with its answer to a field (133 atoms): 736 s on 16 vCPUs (Intel Xeon).", "a core hole of a slab in VASP, in PBEsol and then r²SCAN and then HSE06, 4 runs (133 atoms): 469 to 840 s each on 16 vCPUs (AMD EPYC)."]}